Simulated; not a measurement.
{"formula": "RbLaW2O8", "space_group": "C2/m", "property": "Seebeck coefficient against doping and temperature", "of": {"carriers": "holes"}, "method": {"name": "Boltzmann equation at a constant relaxation time, on r²SCAN's bands with spin–orbit coupling", "program": "The DFT code and BoltzTraP2 26.3.1", "known_error": "In our only tests with gaps over 1 eV in r²SCAN, on three oxides and TiCoSb, whose gaps reach 2.2 eV, it fell short of all 14 measured coefficients, typically by a third."}, "notes": ["BoltzTraP2 interpolated the bands from 56 k-points that symmetry leaves distinct, and misses further points near the edges by about 3 meV.", "Each mass is that of one parabolic band with as many holes and the same conductivity or Seebeck coefficient.", "The values without an axis are for grains of all orientations side by side. In so low a symmetry the axes are the conductivity's principal ones, which are found anew at each doping and temperature.", "While one sign of carrier conducts, the coefficient depends on how the relaxation time changes with energy, and not on its length. The second set of values has scattering in proportion to the density of states, which in doped crystals missed measurements by more, nearly always falling short, and sometimes had the wrong sign.", "Doping only moves the Fermi level in the static crystal's bands, which is crude at 10²¹ per cm³. Phonon drag and polarons are left out, and whether the crystal can be so doped or so heated isn't calculated.", "The remaining notes are on the crystal's structure and ground state.", "In a wide-gap oxide of Ti, V, Nb, Ta, Mo or W, the gap in r²SCAN is typically 0 to 15% below the measured edge of absorption, by our tests."], "caution": "Some of these results are doubtful; see the notes after them.", "structure": {"cell": {"a": 10.39, "b": 10.941, "c": 7.682, "beta": 126.03}, "sites": [["Rb", "4i", 0.1853, 0, 0.5322], ["La", "4g", 0, 0.1973, 0], ["W", "4h", 0, 0.3369, 0.5], ["W", "4i", 0.3024, 0, 0.0672], ["O", "4i", 0.0836, 0, 0.9084], ["O", "4i", 0.4859, 0, 0.6547], ["O", "8j", 0.0438, 0.2389, 0.3571], ["O", "8j", 0.1667, 0.3745, 0.0519], ["O", "8j", 0.2154, 0.3743, 0.7307]], "relaxed_in": "r²SCAN", "starting_structure": "a measured one from the Crystallography Open Database"}, "values": {"net_doping_per_cm3": [1e+18, 1e+19, 1e+20, 1e+21], "seebeck_coefficient_microvolt_per_K": {"300 K": [706, 507, 309, 110], "600 K": [758, 560, 361, 162], "900 K": [800, 602, 403, 206]}, "seebeck_coefficient_with_scattering_by_density_of_states_microvolt_per_K": {"300 K": [665, 466, 270, 84], "600 K": [732, 534, 335, 137], "900 K": [774, 576, 378, 180]}, "seebeck_coefficient_by_axis_microvolt_per_K": {"best conducting": {"300 K": [714, 516, 318, 116], "600 K": [756, 558, 359, 157], "900 K": [790, 592, 393, 193]}, "second": {"300 K": [686, 488, 289, 91], "600 K": [753, 555, 357, 162], "900 K": [809, 611, 413, 220]}, "third": {"300 K": [680, 482, 284, 99], "600 K": [791, 593, 396, 214], "900 K": [859, 661, 464, 273]}}, "conductivity_over_relaxation_time_1e18_per_ohm_m_s": {"300 K": [0.0049, 0.049, 0.48, 3.9], "600 K": [0.0027, 0.027, 0.26, 2.2], "900 K": [0.0017, 0.017, 0.17, 1.5]}, "conductivity_over_relaxation_time_by_axis_1e18_per_ohm_m_s": {"best conducting": {"300 K": [0.01, 0.1, 1.0, 8.6], "600 K": [0.0059, 0.059, 0.58, 4.9], "900 K": [0.0037, 0.037, 0.36, 3.2]}, "second": {"300 K": [0.0033, 0.033, 0.32, 2.2], "600 K": [0.0016, 0.016, 0.16, 1.3], "900 K": [0.001, 0.01, 0.1, 0.92]}, "third": {"300 K": [0.0011, 0.011, 0.1, 0.67], "600 K": [0.00058, 0.0058, 0.057, 0.5], "900 K": [0.00047, 0.0047, 0.047, 0.44]}}, "fermi_level_below_the_valence_band_top_eV": {"300 K": [-0.16, -0.1, -0.04, 0.03], "600 K": [-0.38, -0.26, -0.14, -0.01], "900 K": [-0.62, -0.44, -0.26, -0.07]}, "conductivity_mass_in_electron_masses": {"300 K": [5.7, 5.7, 5.8, 7.3], "600 K": [10, 10, 11, 13], "900 K": [16, 16, 17, 19]}, "seebeck_mass_in_electron_masses": {"300 K": [5.2, 5.2, 5.1, 4.0], "600 K": [3.9, 3.9, 3.8, 3.4], "900 K": [3.6, 3.6, 3.6, 3.4]}, "highest_power_factor_over_relaxation_time_1e10_W_per_m_K2_s": {"300 K": 6.5, "600 K": 6.2, "900 K": 6.5}, "doping_at_that_power_factor_per_cm3": {"300 K": 4e+20, "600 K": 7e+20, "900 K": 1e+21}, "seebeck_coefficient_at_that_power_factor_microvolt_per_K": {"300 K": 190, "600 K": 199, "900 K": 206}, "gap_of_these_bands_eV": 4.04}, "ground_state": {"method": "r²SCAN", "program": "dft", "energy_above_hull_meV_per_atom": 0, "magnetic_order": "none"}, "notes_on_the_results": {"notes": ["The holes are so heavy that they may hop rather than move in bands, which the calculation assumes.", "The bands have a gap of 4.04 eV, against a gap of 4.12 eV without spin–orbit coupling. r²SCAN puts empty f bands too low and filled ones too high, so these results would be unreliable if the narrow f bands of La lay near a band edge, which this calculation doesn't tell.", "Within 0.3 eV of their top, the valence bands have maxima at a point near k = (0.02, 0.62, −0.02) (2 valleys), at the zone-boundary point k = (0, 1, 0) (one valley, 0.14 eV lower), at the zone-boundary point k = (1, 0, −0.5) (one valley, 0.20 eV lower), at the zone-boundary point k = (0, 0, 0.5) (one valley, 0.23 eV lower) and further off at other points. Here k is in the reciprocal axes of the conventional cell. Valleys with a barrier of under 15 meV between them count as one.", "The highest power factor is sought among the dopings of 10¹⁷ to 10²¹ per cm³ that give the coefficient the carriers' own sign, and leave the Fermi level within 0.5 eV of the gap. At 900 K it is still rising at one of those limits."]}, "run_times": {"this_property": ["r²SCAN+SOC single point with band energies, 2 runs (24 atoms, 3×3×3 k-mesh): 29 s (bands at 37 k-points) and 59 s (bands at 59 k-points) on 16 vCPUs.", "BoltzTraP2, band interpolation and Boltzmann transport (24 atoms, 28 bands, 56 irreducible k-points): 8 s on 4 vCPUs (AMD EPYC).", "BoltzTraP2, band interpolation and search for valleys (24 atoms, 28 bands, 56 irreducible k-points): 3 s on 4 vCPUs (AMD EPYC).", "Together these used 24 vCPU-minutes."]}}